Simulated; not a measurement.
{"formula": "Sr2FeF7", "space_group": "P2_1/c", "property": "magnetic ground state among collinear orders", "method": {"name": "r²SCAN+U (U = 2.5 eV on Fe)", "program": "dft", "known_error": "On oxides and halides with a U in our tests, it told rightly whether a magnet has a net moment or is an antiferromagnet in 158 of 184, missed measured ordered moments by 0.3 μB on average, and gave an order to 10 of 11 that really have none. Its competing phases and elements may have used any of our builds. Put on one zero, their energies agreed within 0.13 meV per atom in nine of ten, but about one magnetic run in fifty ended in another state."}, "notes": ["The moments are spins alone, and a site's is that within a sphere whose radius is about 0.4 of its atom's shortest bond.", "A label such as F1 counts that element's sites, in the structure's order.", "In our tests on five chlorides and bromides, the gap in r²SCAN with a U was up to 1.5 eV too narrow. We have tested no fluoride, whose gap may be several eV too narrow."], "caution": "Some of these results are doubtful; see the notes after them.", "structure": {"cell": {"a": 5.387, "b": 12.084, "c": 8.142, "beta": 90.28}, "sites": [["Sr", "4e", 0.2369, 0.22, 0.4505], ["Sr", "4e", 0.2374, 0.5609, 0.3217], ["Fe", "4e", 0.2803, 0.6248, 0.7825], ["F", "4e", 0.0189, 0.7456, 0.3001], ["F", "4e", 0.0196, 0.6053, 0.594], ["F", "4e", 0.1945, 0.6316, 0.0155], ["F", "4e", 0.2113, 0.0358, 0.283], ["F", "4e", 0.3926, 0.074, 0.6275], ["F", "4e", 0.4833, 0.7337, 0.2927], ["F", "4e", 0.4872, 0.606, 0.5769]], "relaxed_in": "r²SCAN+U (U = 2.5 eV on Fe)", "starting_structure": "a guess, made by putting other elements into another crystal's structure, and relaxing or resizing it with learned potentials"}, "values": {"magnetic_order": "antiferromagnetic", "kind_of_order_is_decided_in_this_method": false, "net_moment_μB_per_formula_unit": 0.0, "site_moments_μB": {"Fe": [4.1, -4.1], "F1": [0.06, -0.06], "F2": [0.06, -0.06], "F3": [0.1, -0.1], "F4": [0.09, -0.09], "F5": [0.09, -0.09], "F6": [0.07, -0.07], "F7": [0.07, -0.07]}, "list_of_orders": [{"order": "spins opposed in all of the Fe–Fe pairs at 5.07 Å, all at 5.21 Å and all at 5.39 Å", "energy_meV_per_magnetic_atom": -0.7}, {"order": "the ground state's order (spins opposed in none of the Fe–Fe pairs at 5.07 Å, all at 5.21 Å and none at 5.39 Å)", "energy_meV_per_magnetic_atom": -0.6}, {"order": "spins opposed in none of the Fe–Fe pairs at 5.07 Å, none at 5.21 Å and all at 5.39 Å", "energy_meV_per_magnetic_atom": -0.6}, {"order": "spins opposed in half of the Fe–Fe pairs at 5.07 Å, all at 5.21 Å and all at 5.39 Å", "energy_meV_per_magnetic_atom": -0.6}, {"order": "parallel spins", "energy_meV_per_magnetic_atom": 0}]}, "ground_state": {"method": "r²SCAN+U", "program": "dft", "energy_above_hull_meV_per_atom": 10}, "notes_on_the_results": {"notes": ["By their coarse meshes of k-points, the list's energies can be several meV off.", "The lowest orders that were compared lie within 1 meV per magnetic atom of each other, so in this method the crystal would order only below about 10 K, if at all, unless other pairs of spins couple more strongly.", "The magnetic order is undecided, since the lowest states are too close to rank with confidence. One of them has a net moment of 2.5 μB per formula unit, and the values are for another. Spins are parallel out to 5.07 Å, and opposed in all of the Fe–Fe pairs at 5.21 Å and in none at 5.39 Å. The spins form alternating (100) layers, 2.4 to 3.0 Å apart.", "This is the lowest state found from 14 collinear starts. The list's distances and energies, per Fe, are from rougher runs with fewer k-points, on the structure relaxed from parallel spins. With the full k-points, and relaxed only where that promised a gain, this state lies 0.6 meV per Fe below parallel spins. Relaxing this order promised next to no gain, so its structure is the one to which the parallel start relaxed. The order that is lowest in the list has no final run to set against this one, so the pattern of the opposed spins is in doubt. In the rougher runs, an opposed order at −0.6 meV per Fe has a gap in r²SCAN+U that is 0.07 eV wider than parallel spins'. The list leaves out further states, from −0.5 up."]}}